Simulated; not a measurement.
{"material": "ZrC on Ga₂AsP(001)", "family": "semiconductors under one contact", "design": {"semiconductor": "Ga2AsP", "face": "(001)", "contact": "ZrC"}, "name": "ZrC on Ga₂AsP(001)", "semiconductor": "Ga2AsP", "semiconductor_face": "(001)", "contact": "ZrC", "contact_structure": "rock salt", "contact_space_group": "Fm-3m", "spin": "none, so any magnetic order is left out", "terminating_element": null, "segregated_element": null, "method": "Periodic cells of alternating semiconductor and contact, each with two interfaces and its own orientation of the contact, which takes the strain. The learned potential PET-MAD chose each cell's endings and arrangement. Our DFT code then relaxed all but the semiconductor's middle in r²SCAN (PAW, 480 eV). A barrier joins r²SCAN's Fermi level to the bulk's HSE06 band edges through the electrostatic potential in that middle, with spin–orbit coupling in the valence edge. It and the interface energy are means of the cell's two interfaces. The interface energy is against the bulk semiconductor and the strained contact, whose strain energy is the learned potential's, at the chemical potentials given, which are in the middle of any range that is left free, and against the pure element for any added atoms. That with no reservoir has each cell at the potentials that favour it least, of those that the two crystals allow with the difference between the two mixed elements held as given. A relaxation has settled once its forces are under 0.12 eV/Å and the next step promises under 0.03 eV, or once they are under 0.35 eV/Å and two steps have gained under 0.03 eV.", "check_against_measurements": {"summary": "The calculated electron barriers were compared with 84 published values, for cleanly laid metals and a few silicides on 16 semiconductors, and their difference between two semiconductors under one contact was 0.42 eV off (root mean square), or 0.38 eV without two partly finished cases. Diamond, SiC, GaN and ZnO were then set aside, as their barriers had been 0.6 to 1.2 eV off in separate checks of changing the contact, and on the other eleven it was 0.30 eV off, against 0.58 eV for predicting none, with barriers that were 0.16 eV too low on average, and nearly 0.4 eV on ZnS, ZnTe and CdTe. The difference between two contacts on one III–V crystal was worse than predicting none, and so was that between two nitrides or other such compounds on Si or Ge. On Ge, counting a later comparison, six of the seven contacts that were calculated under 0.35 eV measure 0.49 to 0.60. The ordered alloys, InAs, GaSb, AlSb, AlP, BP, BAs, BeTe, CdSe, the polar faces of CdS, compound contacts on any of these but Si and Ge, hole barriers, interface energies and the effect of changing the face are unchecked.", "properties": {"electron barrier": {"bar": "missed, with an error in a change of 0.42 eV, against a bar of 0.40 and 1.50 for predicting no change, once two partly finished cases are counted", "least_change_taken_as_resolved": "0.45 eV"}}, "failed": {"a barrier's change between two contacts on one III–V crystal": "an error in a change of 0.22 eV, against a bar of 0.40 and 0.17 for predicting no change", "a barrier's change between two nitrides or other such compounds on Si or Ge": "an error in a change of 0.36 eV, against a bar of 0.40 and 0.26 for predicting no change"}}, "notes": ["arsenic's chemical potential is against its layers as r²SCAN relaxed them, which lie much further apart than in grey arsenic", "every interface is clean and at 0 K; the search lets the outer 3 to 4 Å of each crystal mix, which for a reactive metal can take up most or all of the contact, as that may be only 11 Å thick", "the search is short and can miss the lowest arrangement, and the barriers have no image lowering or band bending", "the k-mesh is shifted to leave out the zone's centre, so states at a band's very edge aren't sampled; a negative barrier means that the Fermi level lies in the band, and its size is rough", "VASP supplied the band edges' small steps from the k-mesh to the true extrema, and the spin–orbit shift", "the two mixed elements' chemical potentials differ as the energies of formation of GaAs and GaP do, or as nearly as the contact allows", "Ga₂AsP is an ordered crystal, which stands for the alloy with equal parts"], "caution": "Some of these results are doubtful; see the notes after them.", "electron_barrier_eV": 0.87, "hole_barrier_eV": 0.94, "hse06_band_gap_eV": 1.81, "interface_energy_J_per_m2": 0.04, "interface_energy_with_no_reservoir_J_per_m2": 1.28, "values_are": "means over the cells", "cells_without_a_result": 0, "barrier_standard_error_eV": 0.1, "barrier_standard_error_is": "from the 0.14 eV by which such a contact's cells usually scatter", "chemical_potentials_against_the_elements_eV": {"Ga": -0.44, "As": -0.44, "P": -0.59, "Zr": -1.07, "C": -1.07}, "cells": [{"contact_face": "(111)", "contact_strains_percent": [0.1, -3.7], "area_angstrom2": 46.3, "formula": "C20As15Ga27P15Zr25", "electron_barrier_eV": 0.78, "hole_barrier_eV": 1.02, "interface_energy_J_per_m2": 0.4, "rough_electron_barriers_at_the_semiconductors_upper_and_lower_faces_from_the_field_in_its_middle_eV": [0.71, 0.86], "k_mesh": [6, 4, 1], "largest_force_eV_per_angstrom": 0.066, "relaxation_settled": true, "thickest_mixed_layer_angstrom": 0.0, "contact_atoms": 45, "contact_atoms_over_3.6_angstrom_from_the_semiconductors": 30, "structure_from_the_learned_potential": {"lattice_angstrom": [[3.93, 3.931, 0.0], [-7.861, 3.931, 0.0], [-0.494, 2.737, 39.942]], "species": ["Zr", "Zr", "Zr", "Zr", "Zr", "C", "C", "C", "C", "C", "Zr", "Zr", "Zr", "Zr", "Zr", "P", "P", "P", "Ga", "Ga", "Ga", "As", "As", "As", "Ga", "Ga", "Ga", "P", "P", "P", "Ga", "Ga", "Ga", "As", "As", "As", "Ga", "Ga", "Ga", "P", "P", "P", "Ga", "Ga", "Ga", "As", "As", "As", "Ga", "Ga", "Ga", "P", "P", "P", "Ga", "Ga", "Ga", "As", "As", "As", "Ga", "Ga", "Ga", "P", "P", "P", "Ga", "Ga", "Ga", "As", "As", "As", "Zr", "Zr", "Zr", "Zr", "Zr", "C", "C", "C", "C", "C", "Zr", "Zr", "Zr", "Zr", "Zr", "C", "C", "C", "C", "C", "Zr", "Zr", "Zr", "Zr", "Zr", "C", "C", "C", "C", "C"], "cartesian_positions_angstrom": [[-0.235, 5.632, -17.213], [-1.007, 2.485, -17.205], [-3.38, 4.859, -17.2], [2.136, 3.29, -17.189], [-6.505, 4.073, -17.188], [-1.554, 4.292, -15.8], [-4.687, 3.558, -15.718], [-2.306, 1.163, -15.712], [-3.881, 6.711, -15.682], [0.827, 1.995, -15.67], [-2.848, 3.005, -14.597], [-2.047, 6.124, -14.525], [0.262, 3.824, -14.504], [-5.248, 5.401, -14.492], [-0.476, 0.626, -14.491], [-1.863, 4.178, -12.532], [-6.026, 3.883, -12.523], [1.993, 3.633, -12.517], [-3.924, 3.962, -11.255], [0.024, 3.911, -11.142], [3.9, 3.912, -11.101], [-3.889, 1.995, -9.788], [-3.937, 5.861, -9.726], [-0.03, 1.961, -9.71], [-1.939, 5.893, -8.336], [-5.904, 5.881, -8.295], [-1.98, 1.982, -8.279], [-5.896, 3.915, -6.963], [1.96, 3.927, -6.961], [-1.961, 3.946, -6.956], [-3.93, 3.931, -5.61], [0.0, 0.0, -5.61], [0.0, 3.931, -5.61], [-3.93, 5.896, -4.171], [0.0, 1.965, -4.171], [0.0, 5.896, -4.171], [-5.896, 5.896, -2.731], [-1.965, 1.965, -2.731], [-1.965, 5.896, -2.731], [-5.896, 3.931, -1.39], [1.965, 3.931, -1.39], [-1.965, 3.931, -1.39], [-3.93, 3.931, -0.048], [0.0, 0.0, -0.048], [0.0, 3.931, -0.048], [-3.93, 5.896, 1.39], [0.0, 1.965, 1.39], [0.0, 5.896, 1.39], [-5.896, 5.896, 2.83], [-1.965, 1.965, 2.83], [-1.965, 5.896, 2.83], [-5.896, 3.931, 4.172], [1.965, 3.931, 4.172], [-1.965, 3.931, 4.172], [-3.93, 3.931, 5.513], [0.0, 0.0, 5.513], [0.0, 3.931, 5.513], [-3.928, 5.9, 6.956], [-0.016, 1.961, 6.952], [0.009, 5.895, 6.958], [1.951, 1.978, 8.365], [-1.956, 5.906, 8.382], [-1.966, 1.946, 8.411], [-1.951, 3.935, 9.719], [-5.896, 3.961, 9.714], [1.938, 3.894, 9.767], [-3.923, 3.958, 11.018], [-3.924, 7.849, 11.043], [-0.033, 3.924, 11.126], [-3.884, 2.061, 12.516], [-3.661, 5.892, 12.528], [-0.218, 1.881, 12.537], [-3.851, 7.66, 14.605], [-1.498, 5.296, 14.609], [-4.608, 4.476, 14.61], [-2.216, 2.106, 14.631], [0.906, 2.917, 14.692], [-5.958, 3.157, 15.779], [-2.814, 3.939, 15.782], [-5.122, 6.297, 15.818], [0.348, 4.751, 15.826], [-0.388, 1.615, 15.89], [-4.098, 2.637, 17.29], [-3.317, 5.785, 17.292], [-0.95, 3.441, 17.302], [-6.444, 4.998, 17.305], [2.205, 4.226, 17.315], [-3.84, 7.61, 18.635], [-4.623, 4.465, 18.634], [-2.273, 2.11, 18.632], [0.877, 2.898, 18.638], [-1.486, 5.258, 18.632], [0.346, 4.726, 20.024], [-0.439, 1.583, 20.025], [-5.944, 3.15, 20.018], [-2.8, 3.938, 20.017], [-5.156, 6.298, 20.022], [2.167, 4.197, 21.415], [-6.474, 4.986, 21.414], [-4.112, 2.619, 21.41], [-0.968, 3.4, 21.413], [-3.331, 5.764, 21.406]]}, "structure_relaxed_in_r2scan": {"lattice_angstrom": [[3.93, 3.931, 0.0], [-7.861, 3.931, 0.0], [-0.493, 2.736, 39.881]], "species": ["Zr", "Zr", "Zr", "Zr", "Zr", "C", "C", "C", "C", "C", "Zr", "Zr", "Zr", "Zr", "Zr", "P", "P", "P", "Ga", "Ga", "Ga", "As", "As", "As", "Ga", "Ga", "Ga", "P", "P", "P", "Ga", "Ga", "Ga", "As", "As", "As", "Ga", "Ga", "Ga", "P", "P", "P", "Ga", "Ga", "Ga", "As", "As", "As", "Ga", "Ga", "Ga", "P", "P", "P", "Ga", "Ga", "Ga", "As", "As", "As", "Ga", "Ga", "Ga", "P", "P", "P", "Ga", "Ga", "Ga", "As", "As", "As", "Zr", "Zr", "Zr", "Zr", "Zr", "C", "C", "C", "C", "C", "Zr", "Zr", "Zr", "Zr", "Zr", "C", "C", "C", "C", "C", "Zr", "Zr", "Zr", "Zr", "Zr", "C", "C", "C", "C", "C"], "cartesian_positions_angstrom": [[-0.228, 5.642, -17.201], [-1.016, 2.504, -17.198], [-3.373, 4.853, -17.2], [2.127, 3.293, -17.188], [-6.512, 4.068, -17.187], [-1.56, 4.293, -15.777], [-4.689, 3.563, -15.71], [-2.316, 1.176, -15.717], [-3.876, 6.741, -15.654], [0.844, 2.007, -15.64], [-2.846, 3.012, -14.58], [-2.042, 6.138, -14.513], [0.256, 3.848, -14.492], [-5.248, 5.401, -14.49], [-0.492, 0.632, -14.498], [-1.852, 4.216, -12.518], [-6.042, 3.911, -12.499], [1.994, 3.639, -12.512], [-3.917, 3.931, -11.282], [0.035, 3.908, -11.152], [3.882, 3.907, -11.091], [-3.889, 1.985, -9.776], [-3.936, 5.841, -9.732], [-0.029, 1.962, -9.704], [-1.942, 5.885, -8.332], [-5.9, 5.877, -8.292], [-1.979, 1.981, -8.271], [-5.896, 3.912, -6.957], [1.962, 3.925, -6.954], [-1.961, 3.944, -6.944], [-3.93, 3.931, -5.61], [0.0, 0.0, -5.61], [0.0, 3.931, -5.61], [-3.93, 5.896, -4.171], [0.0, 1.965, -4.171], [0.0, 5.896, -4.171], [-5.896, 5.896, -2.731], [-1.965, 1.965, -2.731], [-1.965, 5.896, -2.731], [-5.896, 3.931, -1.39], [1.965, 3.931, -1.39], [-1.965, 3.931, -1.39], [-3.93, 3.931, -0.048], [0.0, 0.0, -0.048], [0.0, 3.931, -0.048], [-3.93, 5.896, 1.39], [0.0, 1.965, 1.39], [0.0, 5.896, 1.39], [-5.896, 5.896, 2.83], [-1.965, 1.965, 2.83], [-1.965, 5.896, 2.83], [-5.896, 3.931, 4.172], [1.965, 3.931, 4.172], [-1.965, 3.931, 4.172], [-3.93, 3.931, 5.513], [0.0, 0.0, 5.513], [0.0, 3.931, 5.513], [-3.924, 5.898, 6.952], [-0.011, 1.961, 6.947], [0.018, 5.895, 6.956], [1.956, 1.972, 8.367], [-1.948, 5.901, 8.385], [-1.956, 1.944, 8.419], [-1.929, 3.935, 9.727], [-5.888, 3.954, 9.709], [1.953, 3.891, 9.761], [-3.909, 3.97, 11.011], [-3.91, 7.836, 11.05], [-0.003, 3.914, 11.146], [-3.9, 2.075, 12.509], [-3.655, 5.885, 12.524], [-0.253, 1.864, 12.53], [-3.872, 7.667, 14.612], [-1.494, 5.296, 14.631], [-4.599, 4.489, 14.626], [-2.234, 2.098, 14.65], [0.895, 2.918, 14.699], [-5.966, 3.146, 15.753], [-2.833, 3.937, 15.777], [-5.14, 6.304, 15.829], [0.346, 4.759, 15.842], [-0.389, 1.621, 15.886], [-4.094, 2.64, 17.317], [-3.32, 5.795, 17.31], [-0.951, 3.432, 17.323], [-6.462, 5.012, 17.32], [2.191, 4.217, 17.322], [-3.842, 7.613, 18.618], [-4.633, 4.468, 18.613], [-2.279, 2.116, 18.622], [0.873, 2.9, 18.636], [-1.494, 5.26, 18.613], [0.339, 4.725, 20.005], [-0.449, 1.58, 20.005], [-5.943, 3.158, 19.994], [-2.8, 3.944, 20.002], [-5.161, 6.301, 20.002], [2.171, 4.203, 21.393], [-6.48, 4.99, 21.389], [-4.113, 2.622, 21.383], [-0.971, 3.412, 21.389], [-3.333, 5.769, 21.368]]}}, {"contact_face": "(100)", "contact_strains_percent": [5.5, 5.5], "area_angstrom2": 61.8, "formula": "C22As20Ga36P20Zr30", "electron_barrier_eV": 0.95, "hole_barrier_eV": 0.86, "interface_energy_J_per_m2": -0.32, "k_mesh": [4, 4, 1], "largest_force_eV_per_angstrom": 0.052, "relaxation_settled": true, "thickest_mixed_layer_angstrom": 0.0, "contact_atoms": 52, "contact_atoms_over_3.6_angstrom_from_the_semiconductors": 29, "structure_from_the_learned_potential": {"lattice_angstrom": [[7.861, 0.0, 0.0], [0.0, 7.861, 0.0], [-2.312, 0.459, 38.746]], "species": ["Zr", "Zr", "Zr", "Zr", "Zr", "C", "C", "C", "C", "C", "Zr", "Zr", "Zr", "Zr", "Zr", "C", "P", "P", "P", "P", "Ga", "Ga", "Ga", "Ga", "As", "As", "As", "As", "Ga", "Ga", "Ga", "Ga", "P", "P", "P", "P", "Ga", "Ga", "Ga", "Ga", "As", "As", "As", "As", "Ga", "Ga", "Ga", "Ga", "P", "P", "P", "P", "Ga", "Ga", "Ga", "Ga", "As", "As", "As", "As", "Ga", "Ga", "Ga", "Ga", "P", "P", "P", "P", "Ga", "Ga", "Ga", "Ga", "As", "As", "As", "As", "Ga", "Ga", "Ga", "Ga", "P", "P", "P", "P", "Ga", "Ga", "Ga", "Ga", "As", "As", "As", "As", "C", "Zr", "Zr", "Zr", "Zr", "Zr", "C", "C", "C", "C", "C", "Zr", "Zr", "Zr", "Zr", "Zr", "Zr", "Zr", "Zr", "Zr", "Zr", "C", "C", "C", "C", "C", "Zr", "Zr", "Zr", "Zr", "Zr", "C", "C", "C", "C", "C"], "cartesian_positions_angstrom": [[5.714, 2.135, -15.956], [7.278, 6.838, -15.957], [0.97, 3.68, -15.949], [4.126, 5.271, -15.953], [2.608, 0.525, -15.946], [4.927, 7.609, -15.883], [6.494, 4.48, -15.854], [0.223, 1.332, -15.83], [3.34, 2.892, -15.821], [1.772, 6.046, -15.824], [5.094, 7.596, -13.677], [1.615, 6.086, -13.654], [0.212, 1.21, -13.661], [3.336, 2.878, -13.649], [6.494, 4.612, -13.658], [7.31, 6.869, -13.505], [5.74, 2.152, -13.259], [4.056, 5.279, -13.136], [0.946, 3.679, -12.997], [2.642, 0.479, -12.97], [6.916, 7.393, -11.405], [4.835, 4.107, -11.044], [4.302, 0.016, -10.952], [7.417, 3.839, -10.898], [7.794, 1.68, -9.919], [3.956, 2.107, -9.813], [0.002, 5.879, -9.708], [3.945, 5.904, -9.622], [1.907, 1.967, -8.427], [5.916, 1.938, -8.326], [1.962, 5.91, -8.25], [5.92, 5.904, -8.21], [5.9, 0.015, -6.925], [5.909, 3.9, -6.95], [1.973, 7.903, -6.978], [1.935, 3.902, -6.99], [0.0, 0.0, -5.61], [7.861, 3.931, -5.61], [3.93, 7.862, -5.61], [3.93, 3.931, -5.61], [0.0, 1.965, -4.171], [0.0, 5.896, -4.171], [3.93, 1.965, -4.171], [3.93, 5.896, -4.171], [5.896, 1.965, -2.731], [5.896, 5.896, -2.731], [1.965, 1.965, -2.731], [1.965, 5.896, -2.731], [5.896, 0.0, -1.39], [5.896, 3.931, -1.39], [1.965, 7.862, -1.39], [1.965, 3.931, -1.39], [0.0, 0.0, -0.048], [7.861, 3.931, -0.048], [3.93, 7.862, -0.048], [3.93, 3.931, -0.048], [0.0, 1.965, 1.39], [0.0, 5.896, 1.39], [3.93, 1.965, 1.39], [3.93, 5.896, 1.39], [5.896, 1.965, 2.83], [5.896, 5.896, 2.83], [1.965, 1.965, 2.83], [1.965, 5.896, 2.83], [5.896, 0.0, 4.172], [5.896, 3.931, 4.172], [1.965, 7.862, 4.172], [1.965, 3.931, 4.172], [0.0, 0.0, 5.513], [7.861, 3.931, 5.513], [3.93, 7.862, 5.513], [3.93, 3.931, 5.513], [-0.022, 1.97, 6.902], [-0.045, 5.896, 6.975], [3.96, 1.979, 6.938], [3.959, 5.869, 6.998], [1.945, 1.997, 8.279], [1.942, 5.884, 8.362], [5.93, 1.992, 8.391], [5.9, 5.841, 8.526], [1.926, 0.032, 9.603], [1.978, 3.908, 9.723], [5.809, 0.045, 9.781], [6.122, 3.85, 9.901], [4.0, 3.393, 10.792], [3.787, 0.834, 10.865], [7.857, 0.438, 10.892], [0.43, 3.053, 11.351], [7.393, 6.573, 12.851], [4.197, 4.898, 12.889], [2.591, 0.123, 13.053], [5.695, 1.824, 13.21], [0.995, 3.393, 13.549], [0.283, 1.2, 13.709], [3.216, 2.597, 13.718], [6.681, 4.158, 13.735], [1.776, 5.536, 13.731], [4.999, 7.259, 13.733], [3.383, 2.578, 15.904], [6.534, 4.161, 15.906], [1.818, 5.722, 15.903], [4.977, 7.278, 15.9], [0.255, 1.004, 15.929], [1.021, 3.358, 16.033], [5.737, 1.795, 16.033], [2.594, 0.205, 16.026], [7.346, 6.554, 16.032], [4.19, 4.917, 16.031], [6.542, 4.15, 18.264], [3.391, 2.575, 18.258], [0.248, 1.014, 18.27], [4.968, 7.297, 18.254], [1.818, 5.718, 18.256], [2.61, 0.214, 18.227], [7.328, 6.508, 18.231], [4.181, 4.931, 18.222], [1.03, 3.363, 18.259], [5.752, 1.792, 18.252], [4.178, 4.936, 20.546], [1.038, 3.367, 20.564], [5.755, 1.788, 20.56], [2.614, 0.219, 20.544], [7.322, 6.509, 20.558], [0.254, 0.997, 20.586], [4.973, 7.291, 20.555], [1.82, 5.714, 20.57], [6.538, 4.148, 20.586], [3.397, 2.578, 20.554]]}, "structure_relaxed_in_r2scan": {"lattice_angstrom": [[7.861, 0.0, 0.0], [0.0, 7.861, 0.0], [-2.312, 0.453, 38.743]], "species": ["Zr", "Zr", "Zr", "Zr", "Zr", "C", "C", "C", "C", "C", "Zr", "Zr", "Zr", "Zr", "Zr", "C", "P", "P", "P", "P", "Ga", "Ga", "Ga", "Ga", "As", "As", "As", "As", "Ga", "Ga", "Ga", "Ga", "P", "P", "P", "P", "Ga", "Ga", "Ga", "Ga", "As", "As", "As", "As", "Ga", "Ga", "Ga", "Ga", "P", "P", "P", "P", "Ga", "Ga", "Ga", "Ga", "As", "As", "As", "As", "Ga", "Ga", "Ga", "Ga", "P", "P", "P", "P", "Ga", "Ga", "Ga", "Ga", "As", "As", "As", "As", "Ga", "Ga", "Ga", "Ga", "P", "P", "P", "P", "Ga", "Ga", "Ga", "Ga", "As", "As", "As", "As", "C", "Zr", "Zr", "Zr", "Zr", "Zr", "C", "C", "C", "C", "C", "Zr", "Zr", "Zr", "Zr", "Zr", "Zr", "Zr", "Zr", "Zr", "Zr", "C", "C", "C", "C", "C", "Zr", "Zr", "Zr", "Zr", "Zr", "C", "C", "C", "C", "C"], "cartesian_positions_angstrom": [[5.713, 2.144, -15.98], [7.279, 6.842, -15.958], [0.965, 3.688, -15.96], [4.119, 5.279, -15.965], [2.594, 0.517, -15.956], [4.92, 7.616, -15.899], [6.498, 4.497, -15.867], [0.198, 1.339, -15.84], [3.34, 2.901, -15.824], [1.765, 6.053, -15.831], [5.083, 7.603, -13.699], [1.609, 6.096, -13.651], [0.223, 1.223, -13.674], [3.327, 2.881, -13.662], [6.488, 4.621, -13.671], [7.293, 6.884, -13.501], [5.738, 2.145, -13.308], [4.069, 5.28, -13.146], [0.938, 3.707, -12.992], [2.635, 0.484, -12.971], [6.929, 7.404, -11.425], [4.827, 4.113, -11.07], [4.347, 0.011, -10.96], [7.398, 3.819, -10.925], [7.793, 1.671, -9.912], [3.967, 2.1, -9.806], [0.006, 5.874, -9.732], [3.939, 5.901, -9.63], [1.913, 1.963, -8.427], [5.916, 1.932, -8.311], [1.957, 5.909, -8.251], [5.921, 5.902, -8.216], [5.9, 0.01, -6.918], [5.913, 3.9, -6.944], [1.975, 7.9, -6.974], [1.935, 3.901, -6.985], [0.0, 0.0, -5.61], [7.861, 3.931, -5.61], [3.93, 7.862, -5.61], [3.93, 3.931, -5.61], [0.0, 1.965, -4.171], [0.0, 5.896, -4.171], [3.93, 1.965, -4.171], [3.93, 5.896, -4.171], [5.896, 1.965, -2.731], [5.896, 5.896, -2.731], [1.965, 1.965, -2.731], [1.965, 5.896, -2.731], [5.896, 0.0, -1.39], [5.896, 3.931, -1.39], [1.965, 7.862, -1.39], [1.965, 3.931, -1.39], [0.0, 0.0, -0.048], [7.861, 3.931, -0.048], [3.93, 7.862, -0.048], [3.93, 3.931, -0.048], [0.0, 1.965, 1.39], [0.0, 5.896, 1.39], [3.93, 1.965, 1.39], [3.93, 5.896, 1.39], [5.896, 1.965, 2.83], [5.896, 5.896, 2.83], [1.965, 1.965, 2.83], [1.965, 5.896, 2.83], [5.896, 0.0, 4.172], [5.896, 3.931, 4.172], [1.965, 7.862, 4.172], [1.965, 3.931, 4.172], [0.0, 0.0, 5.513], [7.861, 3.931, 5.513], [3.93, 7.862, 5.513], [3.93, 3.931, 5.513], [-0.01, 1.97, 6.903], [-0.037, 5.9, 6.977], [3.957, 1.982, 6.94], [3.96, 5.871, 7.0], [1.949, 1.997, 8.303], [1.947, 5.878, 8.383], [5.936, 1.996, 8.382], [5.908, 5.846, 8.533], [1.946, 0.026, 9.625], [1.97, 3.911, 9.753], [5.831, 0.06, 9.772], [6.12, 3.849, 9.893], [4.008, 3.37, 10.807], [3.811, 0.823, 10.899], [7.876, 0.476, 10.895], [0.388, 3.054, 11.361], [7.394, 6.571, 12.834], [4.17, 4.89, 12.883], [2.583, 0.128, 13.063], [5.708, 1.825, 13.229], [0.981, 3.367, 13.556], [0.275, 1.191, 13.734], [3.211, 2.585, 13.722], [6.674, 4.172, 13.751], [1.768, 5.52, 13.731], [4.994, 7.252, 13.744], [3.375, 2.58, 15.912], [6.534, 4.138, 15.918], [1.82, 5.716, 15.908], [4.969, 7.284, 15.898], [0.251, 1.002, 15.948], [1.022, 3.352, 16.035], [5.732, 1.798, 16.044], [2.584, 0.199, 16.031], [7.352, 6.53, 16.03], [4.187, 4.911, 16.035], [6.541, 4.155, 18.28], [3.389, 2.563, 18.269], [0.242, 1.004, 18.276], [4.964, 7.287, 18.268], [1.818, 5.711, 18.274], [2.61, 0.218, 18.222], [7.322, 6.506, 18.227], [4.179, 4.933, 18.218], [1.028, 3.368, 18.249], [5.744, 1.784, 18.248], [4.171, 4.934, 20.532], [1.028, 3.362, 20.545], [5.763, 1.78, 20.54], [2.615, 0.216, 20.534], [7.318, 6.501, 20.536], [0.246, 1.004, 20.586], [4.968, 7.294, 20.559], [1.818, 5.712, 20.57], [6.541, 4.146, 20.584], [3.39, 2.578, 20.552]]}}], "notes_on_the_results": {"notes": ["in cells 1 and 2 the two interfaces together are rich in the semiconductor's anions, as the search could choose among a face's endings and add atoms; a real contact with fewer to draw on could have another barrier", "a negative interface energy may mean that the two crystals gain by reacting, or may come from where a free chemical potential was put in its range. The barrier is that of the arrangements found, and another search could give a different one", "the search could add or remove atoms at the chemical potentials given, as if from a reservoir, and the interface energy includes what that gained; had the two crystals been their only source, with pure elements left over or the alloy's proportions shifted, the same cells would give 1.28 J/m², or less if those elements reacted in turn", "along (001) this ordered alloy is a stack of pure planes, and the search tried only three of each face's four endings, so which parent compound's layer meets the contact, and a surplus of up to a plane, may come from that limit or from only a slight preference"]}, "run_times": ["structure search with the learned potential PET-MAD, 3 runs (102 to 208 atoms): 576 to 794 s each on 16 vCPUs (AMD EPYC).", "r²SCAN relaxation in our DFT code, 2 runs (102 to 128 atoms): 121 to 161 s each on 16 vCPUs (AMD EPYC).", "r²SCAN single point in our DFT code (102 atoms): 533 s on 16 vCPUs (AMD EPYC).", "r²SCAN single point in our DFT code (128 atoms): 169 s on 16 vCPUs (AMD EPYC)."]}